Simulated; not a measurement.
{"formula": "Cs2MnP2Se6", "space_group": "P2_1/c", "property": "dielectric response", "method": {"name": "r²SCAN+rVV10 finite displacements for the vibrations and the Born charges, by forces and Berry phases, and PBEsol+U (U = 3.9 eV on Mn) perturbation theory for the electronic permittivity, at 0 K, in its magnetic order", "program": "dft", "known_error": "In our tests on magnetic insulators, nearly all with a U, PBEsol's electronic permittivity on its own structures was typically 17% above the measured one (17 crystals, whose mean errors ran from 5 to 40%), and in CrN, where it stood in as it does here, both permittivities were about 35% above those of one measured film."}, "notes": ["The indices and the reflectance, at normal incidence, hold well below the gap and above the vibrations, and the polarisability is by Clausius and Mossotti's relation. A single permittivity is a mean over directions, and the single index and the reflectance follow from the mean electronic permittivity. The principal indices are listed lowest first, and the birefringence is their spread.", "Tensors have x along a and y in the plane of a and b, and a Born tensor is that of the atom at its site's listed position, with a row for each direction of the field. An element's sites are numbered in the structure's order.", "The listed frequencies are harmonic, at Γ and transverse, with each degenerate set given once. Stability away from Γ wasn't calculated.", "The remaining notes are on the crystal's structure and ground state.", "Without a U, the gap in r²SCAN+rVV10 of a compound with moments on an open d shell can be several times too narrow.", "r²SCAN+rVV10 can choose the wrong magnetic order, or give one to a crystal that really has none."], "caution": "Some of these results are doubtful; see the notes after them.", "structure": {"cell": {"a": 6.405, "b": 12.955, "c": 9.927, "beta": 127.21}, "sites": [["Cs", "4e", 0.2776, 0.1707, 0.5237], ["Mn", "2a", 0, 0, 0], ["P", "4e", 0.3359, 0.5396, 0.3806], ["Se", "4e", 0.0197, 0.0742, 0.752], ["Se", "4e", 0.2259, 0.6692, 0.4668], ["Se", "4e", 0.4941, 0.08, 0.2465]], "relaxed_in": "r²SCAN+rVV10", "starting_structure": "a calculated one from the Materials Project"}, "values": {"static_permittivity": 8.85, "electronic_permittivity": 5.35, "ionic_permittivity": 3.5, "refractive_index": 2.31, "principal_refractive_indices": [2.184, 2.271, 2.474], "birefringence": 0.29, "reflectance_below_the_gap": 0.157, "electronic_polarisability_Å3_per_formula_unit": 46.3, "static_permittivity_tensor": [[11.2, 0, 0.17], [0, 7.81, 0], [0.17, 0, 7.53]], "electronic_permittivity_tensor": [[6.12, 0, -0.06], [0, 5.16, 0], [-0.06, 0, 4.77]], "born_charges_e": [{"site": "Cs", "mean": 1.44, "tensor": [[1.31, 0.13, -0.05], [0.03, 1.55, -0.04], [-0.04, -0.03, 1.44]]}, {"site": "Mn", "mean": 2.0, "tensor": [[3.39, 0.06, 0.02], [-0.12, 1.17, 0.22], [-0.19, 0.27, 1.43]]}, {"site": "P", "mean": 1.81, "tensor": [[3.13, 0.19, -0.48], [0.11, 1.39, 0.37], [-0.24, 0.28, 0.92]]}, {"site": "Se1", "mean": -1.37, "tensor": [[-1.96, 0.38, -0.14], [0.33, -0.98, 0.25], [-0.21, 0.42, -1.18]]}, {"site": "Se2", "mean": -1.46, "tensor": [[-1.96, 0.41, 0.29], [0.36, -1.7, -0.21], [0.17, 0.05, -0.72]]}, {"site": "Se3", "mean": -1.41, "tensor": [[-2.22, 0.19, 0.36], [0.23, -0.84, -0.27], [0.41, -0.3, -1.18]]}], "infrared_active_frequencies_cm-1": [27, 28, 38, 47, 51, 57, 58, 60, 66, 78, 78, 82, 82, 90, 93, 110, 111, 118, 118, 137, 139, 148, 150, 167, 167, 181, 182, 303, 304, 456, 460, 471, 479], "permittivity_that_each_adds": [0.05, 0.01, 0.13, 0.5, 0.09, 0.54, 0.01, 0.07, 0.37, 0.03, 0.06, 0.04, 0.11, 0.04, 0.16, 0.0, 0.1, 0.01, 0.18, 0.03, 0.04, 0.02, 0.0, 0.0, 0.6, 0.0, 0.02, 0.01, 0.05, 0.05, 0.04, 0.15, 0.0], "other_optical_frequencies_cm-1": [31, 39, 41, 42, 48, 50, 57, 60, 63, 73, 77, 81, 107, 108, 114, 114, 132, 132, 151, 153, 167, 169, 228, 228, 444, 448, 466, 468, 472, 474], "highest_polar_longitudinal_frequency_cm-1": 491}, "measured": ["Measured: highest zone-centre phonon 481 cm⁻¹ (powder, far-infrared absorption in a CsI pellet)."], "ground_state": {"method": "r²SCAN+rVV10", "program": "dft", "energy_above_hull_meV_per_atom": 0, "magnetic_order": "antiferromagnetic"}, "notes_on_the_results": {"notes": ["Perturbation theory here doesn't take r²SCAN with spin, so the electronic permittivity is PBEsol+U's, on the same structure. HSE06 gave no electronic permittivity. One of its runs stopped before its end. So PBEsol stood in for HSE06, with a U of 3.9 eV on Mn. In our tests PBEsol+U's value was 8 to 34% above HSE06's in seven magnets, and 81% in one with a narrow gap, so it doesn't compare well with another crystal's in HSE06.", "Of the 3.50 that the ions add to the mean permittivity, 0.60 comes from the vibration at 167 cm⁻¹ (kinetic energy 70% Mn and 23% Se), 0.54 from that at 57 cm⁻¹ (56% Cs and 35% Se) and 0.50 from that at 47 cm⁻¹ (72% Cs and 22% Se). The lowest vibration that adds 0.1 or more is at 38 cm⁻¹ (89% Cs), and adds 0.13. The polar vibrations' mean frequency, weighted by what each adds and taken over inverse squares, is 69 cm⁻¹. That leaves out those under 38 cm⁻¹, which together add only 0.05.", "The lowest optical vibration's kinetic energy is 60% Se and 23% Cs, and the highest one's 81% P and 17% Se.", "The structure's symmetry forbids piezoelectricity.", "For comparison, the crystal was relaxed again and calculated wholly in PBEsol, with a U of 3.9 eV on Mn, without dispersion forces. Its volume there is 0.3% smaller. Its gap on the k-mesh is then 1.77 eV. That gives a mean electronic permittivity of 5.43 and a static one of 9.69, with the lowest vibration at 24 cm⁻¹. That relaxation, and any run in PBEsol with phonons or Berry phases, count in this record's times, but not in its values."]}, "run_times": {"this_property": ["r²SCAN+rVV10 finite-difference Γ-point phonons with their ground state (44 atoms, 16 k-points, spin-polarised): 33 min on 16 vCPUs (AMD EPYC).", "r²SCAN+rVV10 single point with Berry-phase polarisation, 34 runs (44 atoms, 3×3×3 k-mesh, spin-polarised): 26 s to 3.4 min each on 16 vCPUs, summing to 60 min.", "HSE06 single point (44 atoms, 4 k-points, spin-polarised): 67 s on 16 vCPUs (AMD EPYC).", "HSE06 DFPT permittivity and Born charges with their ground state, unfinished (44 atoms, 4 k-points, spin-polarised): 10 h on 32 vCPUs (AMD EPYC).", "PBEsol+U single point, 3 runs (44 atoms, spin-polarised): from 13 s (8 k-points) to 30 s (36 k-points) on 16 vCPUs (AMD EPYC), summing to 66 s.", "PBEsol+U single point with band energies, 4 runs (44 atoms, 36 k-points, spin-polarised): from 52 s to 3.0 min (both of those: bands at 29 k-points) on 16 vCPUs (AMD EPYC), summing to 7.2 min.", "PBEsol+U DFPT permittivity and Born charges with their ground state (44 atoms, 16 k-points, further k-points of its own for the field's response, spin-polarised): 2.8 min on 16 vCPUs (AMD EPYC).", "PBEsol+U relaxation (44 atoms, 8 k-points, spin-polarised, 8 steps): 43 s on 16 vCPUs (AMD EPYC).", "PBEsol+U DFPT Γ-point phonons, permittivity and Born charges with their ground state (44 atoms, 16 k-points, further k-points of its own for the field's response, spin-polarised): 19 min on 16 vCPUs (AMD EPYC).", "Together these used 353 vCPU-hours."]}}